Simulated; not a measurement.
{"formula": "Sc2Al", "space_group": "P6_3/mmc", "property": "relaxed structure and ground state", "method": {"name": "r²SCAN+D4", "program": "dft", "in_general": "The crystal is relaxed with density functional theory in a plane-wave PAW code, using r²SCAN+D4, with spin. That is r²SCAN, a meta-GGA functional, with the D4 correction for dispersion forces. DFT starts from a learned potential's guess (PET-MAD or PET-OMat) where that lies near the starting structure, and from the starting structure too where the guess goes far. A few collinear magnetic orders are tried wherever a moment survives, and the relaxation keeps the starting symmetry unless such an order lowers it. All this is at 0 K, for perfectly ordered crystals, without zero-point energy, spin–orbit coupling or a Hubbard U. D4 adds an attraction between pairs of atoms, whose strength goes by their elements, their numbers of neighbours and their estimated charges, and a term for triples. For many elements the pairs' strength can change abruptly with the number of neighbours, which put steps of up to 40 meV per atom in the energies of their measured crystals as we scaled the cells. Such steps turned up with Be, Na, Mg, K, Ca, Cr, Mn, Fe, Co, Ni, Rb, Sr, Tc, Ru, Pd, In, Sn, Cs, Ba, Eu, Re, Os, Tl and Pb, though seldom with some of them. Smaller ones, of up to about 7 meV per atom, also turned up with some of the other elements, most often Mo and W."}, "values": {"volume_Å3_per_atom": 21.08, "density_g_per_cm3": 3.07, "formation_energy_eV_per_atom": -0.376, "band_gap_eV": 0.0, "magnetic_order": "ferromagnetic", "net_spin_moment_μB_per_formula_unit": 0.77, "largest_atomic_spin_moment_μB": 0.31}, "structure": {"cell": {"a": 4.876, "c": 6.144}, "sites": [["Sc", "2a", 0, 0, 0], ["Sc", "2c", "1/3", "2/3", 0.25], ["Al", "2d", "1/3", "2/3", 0.75]], "relaxed_in": "r²SCAN+D4", "starting_structure": "a calculated one from the Materials Project", "before_relaxation": {"space_group": "P6_3/mmc", "cell": {"a": 4.893, "c": 6.161}, "sites": [["Sc", "2a", 0, 0, 0], ["Sc", "2c", "1/3", "2/3", 0.25], ["Al", "2d", "1/3", "2/3", 0.75]]}}, "notes_on_the_results": {"notes": ["Relaxed Sc₂Al: space group P6_3/mmc, 6 atoms in the primitive cell, 21.08 Å³ per atom, 3.07 g/cm³", "Neighbours: Sc1 has 8 Sc (2 at 3.07 and 6 at 3.21 Å) and 6 Al at 3.21 Å. Sc2 has 5 Al (3 at 2.82 and 2 at 3.07 Å) and 6 Sc at 3.21 Å. Al has 11 Sc (3 at 2.82, 2 at 3.07 and 6 at 3.21 Å).", "Formation energy: −0.376 eV per atom, from hcp Sc (space group P6_3/mmc, ferromagnetic in r²SCAN+D4, unlike the real metal; the moments lower it by about 40 meV per atom) and fcc Al (space group Fm-3m).", "Magnetism: ferromagnetic, with a net moment of 0.77 μB per formula unit (μ₀M = 0.142 T). The moments within atomic spheres, whose radii are about 0.4 of each atom's shortest bond and so grow with it, are Sc1 0.31, Sc2 0.18, Al −0.04 μB. DFT often gives a metal weak moments that the real one lacks, so these may not be real.", "This is the lowest state found from eight collinear starts. On the structure relaxed from parallel spins, rougher runs with fewer k-points give the states these energies in meV per Sc: parallel, 0; no moments, +6.8. With each relaxed and with the full k-points, the best other state lies 7.6 meV per Sc higher.", "Band gap (r²SCAN+D4): none, so it is a metal. The density of states at the Fermi level, averaged over about 0.1 eV, is 0.90 per eV per atom. Its spin polarisation is 52%, in favour of the majority spin."]}, "run_times": {"this_calculation": ["r²SCAN+D4 single point, 7 runs (6 atoms): from 4 s (294 k-points, light settings) to 16 s (800 k-points, spin-polarised) on 4 vCPUs (AMD EPYC), summing to 63 s.", "r²SCAN+D4 single point, 3 runs (12 atoms, 192 k-points, spin-polarised, light settings): 10 to 42 s each on 16 vCPUs, summing to 62 s.", "r²SCAN+D4 relaxation, 2 runs (6 atoms): 4 s (800 k-points, 4 steps) and 5 s (384 k-points, spin-polarised, 5 steps) on 16 vCPUs (AMD EPYC).", "r²SCAN+D4 single point, 2 runs (6 atoms, 294 k-points, spin-polarised, light settings): 12 to 24 s each on 4 vCPUs (AMD EPYC).", "r²SCAN+D4 single point with band energies (6 atoms, 800 k-points, bands at 162 k-points, spin-polarised): 9 s on 16 vCPUs (AMD EPYC).", "Together these used 28 vCPU-minutes."]}}